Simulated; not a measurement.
{"formula": "BaV3O8", "space_group": "P2_1/m", "property": "dielectric response", "method": {"name": "PBEsol+U (U = 2.4 eV on V) perturbation theory, at 0 K, in its magnetic order", "program": "dft", "known_error": "In our tests of PBEsol on magnetic insulators, nearly all with a U, the electronic permittivity was typically 17% above the measured one (17 crystals, whose mean errors ran from 5 to 40%), and the static one typically 15% off, mostly too high, and at worst by about 43% (19, many measured at room temperature)."}, "notes": ["The indices and the reflectance, at normal incidence, hold well below the gap and above the vibrations, and the polarisability is by Clausius and Mossotti's relation. A single permittivity is a mean over directions, and the single index and the reflectance follow from the mean electronic permittivity. The principal indices are listed lowest first, and the birefringence is their spread.", "Tensors have x along a and y in the plane of a and b, and a Born tensor is that of the atom at its site's listed position, with a row for each direction of the field. An element's sites are numbered in the structure's order.", "The listed frequencies are harmonic, at Γ and transverse, with each degenerate set given once. Stability away from Γ wasn't calculated.", "The remaining notes are on the crystal's structure and ground state.", "r²SCAN+U can choose the wrong magnetic order, or give one to a crystal that really has none.", "A U can give moments to a compound with one d electron that really has none, as it does the metal SrVO₃, and VO₂, whose ions really pair."], "structure": {"cell": {"a": 7.436, "b": 5.542, "c": 8.218, "beta": 107.2}, "sites": [["Ba", "2e", 0.2142, 0.25, 0.4021], ["V", "2e", 0.0715, 0.25, 0.8644], ["V", "2e", 0.5844, 0.25, 0.8175], ["V", "2e", 0.7055, 0.25, 0.2808], ["O", "2e", 0.1687, 0.25, 0.0697], ["O", "2e", 0.5668, 0.25, 0.0115], ["O", "2e", 0.819, 0.25, 0.813], ["O", "2e", 0.8271, 0.25, 0.4834], ["O", "4f", 0.1335, 0.5022, 0.7742], ["O", "4f", 0.4765, 0.003, 0.6995]], "relaxed_in": "r²SCAN+U (U = 1 eV on V)", "starting_structure": "a calculated one from the Materials Project"}, "values": {"static_permittivity": 17.4, "electronic_permittivity": 5.17, "ionic_permittivity": 12.2, "refractive_index": 2.27, "principal_refractive_indices": [2.151, 2.309, 2.356], "birefringence": 0.205, "reflectance_below_the_gap": 0.151, "electronic_polarisability_Å3_per_formula_unit": 22.1, "static_permittivity_tensor": [[15.7, 0, -0.2], [0, 23.0, 0], [-0.2, 0, 13.4]], "electronic_permittivity_tensor": [[5.32, 0, 0.09], [0, 5.55, 0], [0.09, 0, 4.64]], "born_charges_e": [{"site": "Ba", "mean": 3.04, "tensor": [[2.51, 0, 0.02], [0, 2.71, 0], [0.11, 0, 3.89]]}, {"site": "V1", "mean": 4.43, "tensor": [[4.89, 0, 0.01], [0, 4.69, 0], [-0.1, 0, 3.72]]}, {"site": "V2", "mean": 4.28, "tensor": [[5.03, 0, 0.77], [0, 4.14, 0], [-0.23, 0, 3.67]]}, {"site": "V3", "mean": 4.8, "tensor": [[4.06, 0, -0.29], [0, 5.58, 0], [0.67, 0, 4.76]]}, {"site": "O1", "mean": -1.53, "tensor": [[-0.73, 0, -0.07], [0, -0.74, 0], [0.02, 0, -3.13]]}, {"site": "O2", "mean": -1.64, "tensor": [[-0.89, 0, 0.22], [0, -0.66, 0], [0.47, 0, -3.36]]}, {"site": "O3", "mean": -2.68, "tensor": [[-6.37, 0, -0.6], [0, -0.79, 0], [0, 0, -0.88]]}, {"site": "O4", "mean": -2.1, "tensor": [[-1.31, 0, -0.1], [0, -1.69, 0], [-0.72, 0, -3.29]]}, {"site": "O5", "mean": -2.19, "tensor": [[-1.87, -1.37, 0.57], [-1.44, -3.5, 1.28], [0.18, 0.62, -1.2]]}, {"site": "O6", "mean": -2.11, "tensor": [[-1.72, -1.26, -0.55], [-1.08, -3.13, -1.02], [-0.28, -0.57, -1.49]]}], "infrared_active_frequencies_cm-1": [58, 69, 82, 109, 119, 131, 143, 170, 203, 215, 238, 252, 260, 282, 292, 309, 315, 318, 340, 360, 366, 373, 397, 419, 494, 747, 750, 807, 822, 876, 891, 956, 992], "permittivity_that_each_adds": [3.42, 1.8, 0.01, 1.93, 0.08, 0.16, 0.2, 0.27, 0.08, 0.13, 0.06, 0.21, 0.04, 0.0, 0.04, 0.9, 0.06, 0.22, 0.01, 0.03, 0.03, 0.42, 0.09, 0.17, 0.0, 0.41, 0.7, 0.23, 0.27, 0.05, 0.11, 0.0, 0.08], "other_optical_frequencies_cm-1": [45, 46, 54, 72, 86, 91, 113, 123, 141, 156, 178, 195, 197, 224, 248, 260, 300, 301, 314, 319, 341, 345, 357, 370, 375, 415, 428, 483, 751, 753, 810, 831, 872, 912, 950, 958], "highest_polar_longitudinal_frequency_cm-1": 1038}, "ground_state": {"method": "r²SCAN+U", "program": "dft", "energy_above_hull_meV_per_atom": 0, "magnetic_order": "antiferromagnetic"}, "notes_on_the_results": {"notes": ["Perturbation theory here doesn't take r²SCAN+U with spin, so the crystal was relaxed again in PBEsol+U, with a U of 2.4 eV on V. These results are for that crystal, and the structure that is given is the one from which it began. The new cell is 1.4% smaller, and its gap on the k-mesh is 1.61 eV.", "Of the 12.2 that the ions add to the mean permittivity, 3.42 comes from the vibration at 58 cm⁻¹ (kinetic energy 63% Ba, 23% O and 13% V), 1.93 from that at 109 cm⁻¹ (59% Ba, 25% O and 16% V) and 1.80 from that at 69 cm⁻¹ (66% Ba, 17% O and 17% V). The polar vibrations' mean frequency, weighted by what each adds and taken over inverse squares, is 87 cm⁻¹.", "The lowest optical vibration's kinetic energy is 74% Ba and 24% O, and the highest one's 75% O and 25% V.", "The structure's symmetry forbids piezoelectricity."]}, "run_times": {"this_property": ["PBEsol+U single point, 3 runs (48 atoms, spin-polarised): from 12 s (18 k-points) to 79 s (60 k-points) on 16 vCPUs (AMD EPYC), summing to 1.8 min.", "PBEsol+U search for the lowest filling of the orbitals (48 atoms, 6 k-points, spin-polarised, light settings): 41 s on 4 vCPUs (AMD EPYC).", "PBEsol+U relaxation (48 atoms, 18 k-points, spin-polarised, 10 steps): 2.2 min on 16 vCPUs (AMD EPYC).", "PBEsol+U single point with band energies, 3 runs (48 atoms, 60 k-points, spin-polarised): from 54 s (bands at 30 k-points) to 3.5 min (bands at 66 k-points) on 16 vCPUs (AMD EPYC), summing to 6.8 min.", "PBEsol+U DFPT Γ-point phonons, permittivity and Born charges with their ground state (48 atoms, 32 k-points, 128-point k-mesh for the field's response in a reduced basis, spin-polarised): 4.3 h on 32 vCPUs (Intel Xeon).", "Together these used 139 vCPU-hours."]}}